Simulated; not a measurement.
{"formula": "Ag2NpBr6", "space_group": "P-31m", "property": "relaxed structure and formation energy", "method": {"name": "r²SCAN+rVV10", "program": "dft", "known_error": "On compounds of Pa to Cm in our tests, with or without rVV10, it missed over 50 measured formation enthalpies by 0.07 to 0.08 eV per atom and 147 volumes by 2.2% on average."}, "notes": ["A learned potential took the relaxation's first steps, and DFT finished it. No distortion of lower symmetry was looked for, except any that an order of spins or orbitals brings, so the crystal may be unstable against one.", "In our tests the cohesive energies of 22 transition metals missed by 0.4 eV per atom on average, and a compound carries its elements' errors in proportion.", "In our tests the cohesive energies of Th to Cm missed by up to 1 eV per atom.", "The formation energy is relative to fcc Ag, α-Np and solid Br₂.", "A partly filled 5f shell has several states in r²SCAN, and a calculation can end in one that is up to 0.1 eV per atom above the lowest, with another gap and another ranking of the magnetic orders.", "The moments on neptunium are the spins alone, without the orbital moment, which opposes the spin and is usually as large or larger. The real moments on neptunium, and their order, may be quite different, or they may vanish.", "Neptunium has no stable isotope, so this crystal is radioactive.", "Its gap is called direct or indirect in the zone of the magnetic cell, which is twice as large as the crystal's primitive cell and folds its bands. r²SCAN puts the filled 5f levels of neptunium too high and the empty ones too low, so the real gap may be much wider than r²SCAN's, as it was by 1.5 to 2 eV in our tests of three dioxides.", "r²SCAN+rVV10 can choose the wrong magnetic order, or give one to a crystal that really has none."], "values": {"formation_energy_eV_per_atom": -1.114, "cohesive_energy_eV_per_atom": 3.35, "band_gap_eV": 1.15, "gap_is_direct": false, "least_direct_gap_eV": 1.16, "density_g_per_cm3": 5.86, "volume_Å3_per_atom": 29.37, "magnetic_order": "antiferromagnetic", "kind_of_order_is_decided_in_this_method": true, "net_moment_μB_per_formula_unit": 0.0, "dimensions_of_bonding": 2, "is_polar": false, "nearest_neighbours_Å": {"Np–Br": 2.78, "Ag–Br": 2.86}, "neighbours": {"Ag": "6 Br at 2.86 Å [AgBr₆ octahedron]", "Np": "6 Br at 2.78 Å [NpBr₆ octahedron]", "Br": "1 Np at 2.78 Å and 2 Ag at 2.86 Å"}, "shortest_distances_of_other_pairs_Å": {"Ag–Ag": 3.97, "Ag–Np": 3.97}}, "structure": {"cell": {"a": 6.881, "c": 6.446}, "sites": [["Ag", "2c", "1/3", "2/3", 0], ["Np", "1a", 0, 0, 0], ["Br", "6k", 0.3243, 0, 0.2578]], "relaxed_in": "r²SCAN+rVV10", "before_relaxation": {"source": "a calculated one, made by putting other elements into a structure from the Materials Project or the Crystallography Open Database and relaxing it with the learned potential PET-OMat", "space_group": "P-31m", "cell": {"a": 7.052, "c": 7.126}, "sites": [["Ag", "2c", "1/3", "2/3", 0], ["Np", "1a", 0, 0, 0], ["Br", "6k", 0.3208, 0, 0.2307]]}}, "notes_on_the_results": {"notes": ["The lowest orders that were compared lie within 1 meV per magnetic atom of each other, so in this method the crystal would order only below about 10 K, if at all, unless other pairs of spins couple more strongly.", "Through its 6 Br, Ag shares edges with 3 Ag and 3 Np. Through its 6 Br, Np shares edges with 6 Ag.", "The strongest bonds, judged by their lengths, form layers, and the shortest contact between those is Br–Br at 3.84 Å.", "No energy above the hull was calculated in this method.", "The f electrons can settle in several states here, and a plain start needn't reach the lowest. So after a first relaxation and search of the magnetic orders, the DFT code searched for it, on coarse settings and with no symmetry imposed. The r²SCAN+rVV10 structure and order were then found again, starting from that search's orbitals. A lower state may still exist, as in a larger cell. Each search of the orbitals was also tried with a negligible U, of 10⁻⁶ eV, which can change where it ends. The crystal isn't compared with competing phases, since their orbitals weren't searched in that way. The ground state wasn't run with spin–orbit coupling, since such a run can't be started from chosen orbitals here."]}, "run_times": {"relaxation_and_ground_state": ["r²SCAN+rVV10 single point, 16 runs: from 8 s (9 atoms, 3×3×3 k-mesh, light settings) to 2.2 min (18 atoms, 48 k-points, spin-polarised) on 4 vCPUs, summing to 12 min.", "r²SCAN+rVV10 single point, 6 runs (spin-polarised): from 26 s to 35 s (both of those: 18 atoms, 32 k-points, light settings) on 16 vCPUs (AMD EPYC), summing to 2.9 min.", "r²SCAN+rVV10 single point (9 atoms, 81 k-points, spin-polarised): 20 s on 8 vCPUs (Intel Xeon).", "r²SCAN+rVV10 relaxation, 7 runs (spin-polarised): from 34 s (9 atoms, 150 k-points, 2 steps) to 2.2 min (18 atoms, 32 k-points, 11 steps) on 16 vCPUs (AMD EPYC), summing to 9.4 min.", "r²SCAN+rVV10 relaxation, 3 runs (spin-polarised): from 1.9 min (9 atoms, 150 k-points, 2 steps) to 7.6 min (18 atoms, 75 k-points, 2 steps) on 4 vCPUs (Intel Xeon), summing to 13 min.", "r²SCAN+rVV10 search for the lowest filling of the orbitals, 2 runs (9 atoms, 12 k-points, spin-polarised, light settings): 12 to 41 s each on 8 vCPUs (Intel Xeon).", "r²SCAN+rVV10 search for the lowest filling of the orbitals, 4 runs (12 k-points, spin-polarised, light settings): from 55 s (9 atoms) to 7.3 min (18 atoms) on 4 vCPUs (Intel Xeon), summing to 13 min.", "r²SCAN+rVV10 single point with band energies, 4 runs (18 atoms, 75 k-points, spin-polarised): from 81 s (bands at 12 k-points) to 4.6 min (bands at 6 k-points) on 4 vCPUs, summing to 11 min.", "Together these used 6.7 vCPU-hours."]}}